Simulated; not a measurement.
{"formula": "V2P5O16", "space_group": "P2/c", "property": "magnetic ground state among collinear orders", "method": {"name": "r²SCAN+U (U = 1 eV on V)", "program": "dft", "known_error": "On oxides and halides with a U in our tests, it told rightly whether a magnet has a net moment or is an antiferromagnet in 158 of 184, missed measured ordered moments by 0.3 μB on average, and gave an order to 10 of 11 that really have none. Its competing phases and elements may have used any of our builds. Put on one zero, their energies agreed within 0.13 meV per atom in nine of ten, but about one magnetic run in fifty ended in another state."}, "notes": ["The moments are spins alone, and a site's is that within a sphere whose radius is about 0.4 of its atom's shortest bond.", "A label such as O1 counts that element's sites, in the structure's order.", "The polarisation is averaged over about 0.1 eV."], "caution": "Some of these results are doubtful; see the notes after them.", "structure": {"cell": {"a": 5.04, "b": 6.721, "c": 18.832, "beta": 89.97}, "sites": [["V", "4g", 0.2464, 0.1802, 0.4063], ["P", "2e", 0, 0.2664, 0.25], ["P", "4g", 0.2471, 0.1251, 0.5765], ["P", "4g", 0.2604, 0.4622, 0.1304], ["O", "4g", 0.0349, 0.0439, 0.9263], ["O", "4g", 0.0643, 0.3619, 0.0831], ["O", "4g", 0.1518, 0.1512, 0.3039], ["O", "4g", 0.2005, 0.4151, 0.212], ["O", "4g", 0.2232, 0.3066, 0.6321], ["O", "4g", 0.3379, 0.2109, 0.5066], ["O", "4g", 0.4379, 0.0173, 0.1114], ["O", "4g", 0.452, 0.4174, 0.383]], "relaxed_in": "r²SCAN+U (U = 1 eV on V)", "starting_structure": "a calculated one from the Materials Project"}, "values": {"magnetic_order": "ferromagnetic", "kind_of_order_is_decided_in_this_method": false, "net_moment_μB_per_formula_unit": 3.0, "magnetisation_T": 0.11, "site_moments_μB": {"V": 1.2, "O1": -0.03}, "spin_polarisation_at_fermi_level_percent": 100, "whole_band_gap_of_the_insulating_spin_eV": 4.13, "list_of_orders": [{"order": "parallel spins", "energy_meV_per_magnetic_atom": 0}, {"order": "spins opposed in none of the V–V pairs at 4.95 Å, all at 6.09 Å and none at 6.39 Å", "energy_meV_per_magnetic_atom": 0.1}, {"order": "spins opposed in none of the V–V pairs at 4.95 Å, none at 6.09 Å and all at 6.39 Å", "energy_meV_per_magnetic_atom": 0.2}, {"order": "spins opposed in none of the V–V pairs at 4.95 Å, all at 6.09 Å and all at 6.39 Å", "energy_meV_per_magnetic_atom": 0.3}, {"order": "spins opposed in all of the V–V pairs at 4.95 Å, all at 6.09 Å and none at 6.39 Å", "energy_meV_per_magnetic_atom": 2.1}]}, "ground_state": {"method": "r²SCAN+U", "program": "dft", "energy_above_hull_meV_per_atom": 3}, "notes_on_the_results": {"notes": ["By their coarse meshes of k-points, the list's energies can be several meV off.", "The magnetic order is undecided, since the lowest states are too close to rank with confidence. One of them has a net moment of 1.5 μB per formula unit, and the values are for another.", "This is the lowest state found from 19 collinear starts. The list's distances and energies, per V, are from rougher runs with fewer k-points, on the structure relaxed from parallel spins. The list leaves out further states, from +1.2 up.", "The electrons with a U may settle in several states, and this is the lowest that a search found in this cell.", "The ground state's Fermi level lies about 0.9 eV above a gap of about 1.2 eV, with 6 electrons between them for every 46 atoms, and about 0.2 eV below a gap of about 0.7 eV, with 2 holes between them for every 46 atoms. It is a half-metal, with its gap in the minority spin.", "The crystal comes out as a metal with its U, which suits insulators: a U favours moments, and an order of charges or orbitals that would open a gap can be missed."]}}